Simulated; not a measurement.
{"formula": "Na2LiTaSe4", "space_group": "P-42m", "property": "orbital make-up of the electronic states", "method": {"name": "r²SCAN+rVV10, with Löwdin's projections of the states", "program": "our DFT code", "known_error": "In our tests on 61 crystals, our DFT code and VASP agreed within 0.05 eV on a centre and 1 point on a share nine times in ten, but another choice of orbitals often changes a share by 10 to 60% of itself, and typically moves a centre by 0.1 eV, or by 0.3 for an early metal's d and 0.7 for a metal's p."}, "notes": ["Our DFT code projects the states on free atoms' orbitals, made orthogonal by Löwdin's method, and our own script averages over energy, so counts and shares are approximate.", "A shell's centre is the mean energy of the middle 80% of its filled states, over all its element's atoms, and its marks are the means around their 10% and 90% points. Its count includes its share of the bonds, so a formally empty shell has one too.", "Energies are from the valence-band top, and states are counted down to −17 eV. A shell may have gaps between its marks, so its centre is a mean and needn't be a level. Weight in a distant band can pull a mark far out, and the centre too.", "The shares of the highest filled and the lowest empty state are means over any states that are degenerate with them. Those within 0.3 eV can differ, since a flatter band nearby can outweigh that state.", "The rest of the states lies in shells that aren't named, such as most elements' outer s, or in no orbital, as between the atoms. Most metals' empty p shells aren't projected on, so their neighbours' counts and shares take in part of that weight.", "These states are calculated without spin–orbit coupling, which would split Se 4p and Ta 5d.", "The remaining notes are on the crystal's structure and ground state.", "The gap in r²SCAN+rVV10 is typically 20 to 30% too narrow, by our tests."], "structure": {"cell": {"a": 7.032, "c": 6.249}, "sites": [["Na", "2e", 0.5, 0, 0], ["Li", "1b", 0.5, 0.5, 0.5], ["Ta", "1d", 0.5, 0.5, 0], ["Se", "4n", 0.305, 0.305, 0.2273]], "relaxed_in": "r²SCAN+rVV10", "starting_structure": "a calculated one from the Open Quantum Materials Database"}, "values": {"filled_shells": {"Ta 5d": {"electrons_per_atom": 3.7, "centre_eV": null, "lower_mark_eV": null, "upper_mark_eV": -1.6}, "Se 4p": {"electrons_per_atom": 4.8, "centre_eV": -1.27, "lower_mark_eV": -2.3, "upper_mark_eV": -0.2}}, "shares_within_0.3_eV_of_the_valence_band_top_percent": {"Se 4p": 99, "the rest": 1}, "shares_within_0.3_eV_of_the_conduction_band_bottom_percent": {"Ta 5d": 63, "Se 4p": 24, "the rest": 13}, "shares_of_the_highest_filled_state_percent": {"Se 4p": 99, "the rest": 1}, "shares_of_the_lowest_empty_state_percent": {"Ta 5d": 66, "Se 4p": 20, "the rest": 14}}, "ground_state": {"method": "r²SCAN+rVV10", "program": "our DFT code", "energy_above_hull_meV_per_atom": 83, "magnetic_order": "none"}, "notes_on_the_results": {"notes": ["Part of Ta 5d lies far down, among the s bands, which pull its lower mark down to −6.7 eV, and can pull its centre too, which comes out at −1.91 eV, so neither is given as a value."]}, "run_times": {"this_property": ["Our DFT code, r²SCAN+rVV10 single point with density of states (8 atoms, 4×4×4 k-mesh, 576-point k-mesh for the density of states): 29 s on 16 vCPUs (Intel Xeon)."]}}